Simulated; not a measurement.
{"material": "amorphous Si₈₀Al₂₀ oxynitride with 80% N", "nominal_atomic_percent": {"Al": 8.48, "N": 46.06, "O": 11.52, "Si": 33.94}, "how_its_cells_were_made": "The learned potential PET-MAD-S 1.6 cooled 6 melts of about 99 atoms (starting temperature 3900 to 4200 K) at 87 to 92 K/ps, with its pressure corrected to DFT's, to 45% of their starting temperature, and then to 300 K in a few ps. VASP, in r²SCAN+rVV10 without spin, then relaxed each glass's atoms and volume at 0 K. Springs kept the hot anions from pairing. So fast a quench leaves more disorder than a real glass has, and the composition may really crystallise or unmix.", "cell": "Number 6 of 6. One cell's values scatter about the glass's.", "atoms_in_the_cell": {"Al": 8, "N": 46, "O": 11, "Si": 34}, "structure": {"method": "A learned potential's quench, last relaxed in r²SCAN+rVV10 by our DFT code.", "cubic_cell_side_angstrom": 10.3, "positions_angstrom": {"Al": [[4.35, 2.71, 3.4], [4.89, 0.73, 10.04], [8.59, 9.44, 9.72], [1.77, 0.88, 6.14], [6.77, 3.17, 6.87], [9.28, 1.78, 8.31], [3.41, 9.09, 2.2], [5.8, 8.75, 9.82]], "N": [[6.98, 4.43, 5.53], [8.71, 5.74, 9.84], [1.57, 4.61, 5.89], [9.44, 3.66, 8.52], [4.43, 7.17, 1.75], [2.39, 2.21, 7.26], [5.55, 2.36, 0.22], [2.78, 5.73, 0.52], [2.99, 6.93, 6.26], [4.12, 4.45, 7.24], [10.18, 0.81, 6.78], [0.85, 4.54, 2.94], [7.8, 7.29, 5.37], [8.48, 4.73, 3.31], [6.0, 9.75, 5.82], [1.51, 5.23, 8.25], [6.82, 4.33, 8.25], [3.83, 8.73, 4.1], [5.31, 0.89, 3.58], [8.06, 2.12, 4.4], [1.93, 7.99, 1.78], [0.52, 1.71, 1.85], [4.03, 8.08, 9.35], [6.87, 6.06, 1.75], [7.42, 8.21, 0.06], [7.73, 1.57, 7.08], [6.07, 3.37, 2.87], [8.06, 3.51, 0.91], [9.57, 3.33, 5.88], [7.29, 0.95, 1.96], [0.18, 8.17, 6.29], [2.81, 6.08, 3.71], [5.41, 6.51, 4.35], [2.21, 9.44, 7.43], [0.05, 6.33, 4.44], [6.64, 8.69, 3.22], [8.57, 1.14, 9.94], [9.52, 7.03, 1.81], [2.96, 3.27, 9.67], [9.3, 5.72, 7.0], [0.66, 4.03, 0.45], [3.15, 0.55, 9.54], [5.02, 9.73, 1.09], [5.88, 10.23, 8.71], [3.14, 3.1, 2.03], [10.17, 9.49, 0.41]], "O": [[5.3, 2.05, 6.95], [8.66, 9.21, 7.99], [0.69, 1.53, 9.34], [3.84, 3.11, 4.97], [5.12, 5.75, 9.56], [2.62, 0.3, 2.54], [1.06, 1.18, 4.53], [0.17, 9.51, 3.02], [8.57, 9.76, 5.31], [5.85, 6.48, 7.03], [3.48, 0.6, 5.64]], "Si": [[1.31, 3.28, 1.88], [6.8, 1.88, 3.33], [4.57, 10.09, 4.82], [6.54, 6.08, 5.57], [4.09, 6.71, 0.06], [3.83, 2.83, 6.55], [8.35, 5.08, 8.28], [7.22, 8.85, 4.9], [4.06, 3.07, 0.62], [9.79, 5.73, 2.95], [9.36, 4.18, 10.24], [2.66, 5.32, 6.97], [6.28, 0.54, 7.19], [0.3, 8.46, 1.74], [1.92, 4.68, 9.79], [7.22, 4.43, 2.18], [8.1, 6.83, 0.74], [6.1, 10.07, 2.32], [1.44, 5.28, 4.36], [9.43, 6.86, 5.75], [3.81, 7.12, 4.66], [2.75, 6.55, 2.07], [2.3, 1.88, 8.9], [3.16, 9.38, 8.77], [10.22, 0.9, 0.44], [0.19, 4.41, 7.03], [9.01, 1.68, 5.77], [7.33, 2.0, 0.6], [8.36, 3.83, 4.74], [1.81, 8.08, 6.62], [9.51, 9.53, 6.69], [5.43, 5.25, 8.04], [1.11, 0.55, 3.06], [5.89, 7.09, 2.76]]}}, "density": {"method": "The volume that VASP's r²SCAN+rVV10 gave after the learned potential's quench.", "known_error": "It was 4% from the measured density (root mean square) in 45 oxide glasses and dense films.", "g_per_cm3": 3.03}, "thermal_conductivity": {"method": "Calculated by the harmonic theory of Allen and Feldman, in r²SCAN+rVV10 without spin, by our plane-wave PAW DFT code. That relaxed the cell's atoms again at its volume, to 0.003 eV/Å, and found its force constants by perturbation theory, at 500 eV and Γ. They were interpolated to 4×4×4 wavevectors, with the long-ranged forces of the Born charges. A mode's diffusivity sums its couplings to the others by the heat flux, and we gave that sum's delta function a Gaussian's standard deviation of 1.8 meV, which is four spacings of the lower half of the modes. The modes have Bose–Einstein statistics, and the structure is frozen at every temperature. Anharmonicity, the long free paths of sound waves, any electrons' heat and a film's interfaces are left out.", "known_error": "It usually reads low, and it failed its check on films. For about 55 bulk oxide glasses at room temperature, it gave a median 0.8 of the measured value, and 0.65 to 1.1 for eight in ten. About a quarter of those were measured as diffusivities, which we multiplied by our own heat capacities. For 19 oxide and nitride films the median was 0.8 too, but that range was 0.5 to 1.6, and it predicted the changes between one laboratory's films no better than assuming none. In–Zn and In–Ga–Zn oxides read 0.45 to 0.75, and no oxide of Hf or Zr could be checked. Other temperatures are nearly unchecked, and the cold values can be much lower still, as Si₃N₄'s was at 100 K.", "cautions": ["Some of these results are doubtful; see the notes after them."], "at_300_k_w_per_m_k": 1.37, "along_x_y_and_z_at_300_k_w_per_m_k": [1.37, 1.35, 1.4], "by_temperature_w_per_m_k": {"100 K": 0.481, "150 K": 0.795, "200 K": 1.04, "250 K": 1.23, "300 K": 1.37, "400 K": 1.56, "500 K": 1.68, "600 K": 1.76}, "notes_on_the_results": {"cautions": ["In this cell, halving or doubling the Gaussian changes the value at 100 K by 14%."]}}, "dielectric_response": {"method": "Perturbation theory in r²SCAN+rVV10 by our DFT code, on a shifted 2×2×2 mesh, with the ions' part from the harmonic modes at Γ. One soft mode can dominate that part in a cell.", "known_error": "These weren't themselves checked against measurements. In 356 oxide cells both constants were a median 2% above those of a method in VASP, whose static constant erred by about 25% against measured oxides. That one was 1.6 to 1.8 times too high for five of nine films with much La or Zr, and only 0.4 to 0.6 of the four highest measured constants, those of Nb₂O₅, SrTa₂O₆, LaLuO₃ and a bismuth borate.", "electronic_dielectric_constant": 3.89, "static_dielectric_constant": 8.64, "mean_born_charges_e": {"Al": 2.77, "N": -2.42, "O": -2.03, "Si": 3.28}}, "run_times": ["r²SCAN+rVV10 relaxation, perturbation theory with a field and Allen–Feldman sums in our DFT code (99 atoms): 324 s on 16 vCPUs (AMD EPYC)."]}